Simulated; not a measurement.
{"title": "Diffusion of Re through Ti₂AlC, by Al vacancies", "series": ["Guests in Ti₂AlC, on the Al site", "Re in conducting carbides, on a metal's site"], "method": "Plane-wave PAW DFT in our DFT code, in a neutral periodic cell of the ideal crystal, of fixed size, at 0 K, with no zero-point energy or spin–orbit coupling. The learned potential PET-OMat-S 1.0 proposed starting structures, and gives none of the values. r²SCAN relaxed them with quicker settings: a 2×2×2 k-mesh, a smearing of 0.2 eV, coarser grids, larger cores for a host's late metals, and plane waves that fade out around 390 eV. r²SCAN's energies are single points at those structures, on a 6×6×5 mesh (interpolated from a coarser one) with that cutoff at 450 eV and a search for lower electronic and magnetic states, and are extrapolated from a smearing of 0.1 eV to none. PBEsol, RPBE and optB86b-vdW gave single points on the coarse mesh, with spin only where r²SCAN has moments and with those structures stretched to each one's own lattice, and take r²SCAN's correction for the mesh.", "search": "The potential found 9 forms and tried 45 paths between them. r²SCAN then made 7 relaxations, screened the saddles that could matter by single points, and made 5 climbing-image elastic bands, from bent starts. No saddle's vibrations were calculated. The search allows one vacancy, within 6.1 Å of the guest, and at most one host atom on a wrong site, so it leaves out clusters of vacancies. This is diffusion through the perfect lattice, while in a real film grain boundaries are often much faster.", "definitions": "The migration barrier is the highest saddle of the lowest path found on which the guest can travel without end, over the defect's lowest form. The pair has to travel as a whole, so the vacancy must also get round the guest, or leave it and come back. A binding energy is positive where the two attract. The activation energies are the highest saddle over the lone guest on its site, with and without the cost of making the vacancy, and hold at low temperature while few guests are paired. But where a vacancy costs less than the binding energy, most guests on these sites are paired in equilibrium, so the one with equilibrium vacancies counts from the pair, and equals the migration barrier. Clusters aren't allowed for. A guest that prefers another sort of site has to pay that difference too. A removed host atom joins its own pure element (hexagonal close-packed Ti; face-centred cubic Al; diamond), so energies for different sites aren't for one equilibrium. A relaxation volume is by how much the defect would swell the crystal at a fixed shape (which the bulk modulus also assumes), and directions are on the conventional cell's three axes.", "known_errors": "Against measurements, the main method's activation energies with equilibrium vacancies, taken at a pure element's chemical potential or midway between the two and not at these records' narrower limits, were 51% off on average (2.25 eV, and at worst 101% too high, for Mo in MoSi₂) for 10 cases in TiC, ZrC, NbC, NiAl, MoSi₂, TiSi₂, CoSi₂ and TiN, and 9 were too high. That misses our mark for the values. The other functionals erred alike. The cell's size and the search's limits explain a part. The rest, which wasn't tested, is probably that real samples are off stoichiometry, and diffuse by clusters of defects or along boundaries. So diffusion in a real film may be many decades faster. The barrier wasn't checked apart from the other terms. In tests, a final mesh 1.6 times as dense moved 9 barriers by 0.01 eV on average (0.4% of their size, and 0.03 eV at most), and 21 vacancies' formation energies by 0.03 eV on average (1.4% of their size, and 0.13 eV at most). Cells of twice the size moved 14 barriers by 0.09 eV on average (3.0% of their size, and 0.39 eV at most), and 12 vacancies' formation energies by 0.07 eV on average (2.3% of their size, and 0.29 eV at most). VASP in our DFT code's place moved 7 barriers by 0.01 eV on average (0.3% of their size, and 0.02 eV at most), and 4 vacancies' formation energies by 0.01 eV on average (0.3% of their size, and 0.02 eV at most). The search can miss a lower path or form. Of 53 routes that a test searched again, twice as hard and with other potentials, 4 ended with a saddle or a resting form over 0.1 eV lower, and 2 with one that much higher, by up to 23% of the barrier. Binding energies are less sure in proportion. The denser mesh moved 7 of them by 0.03 eV on average (9% of their size, and 0.06 eV at most), and the larger cells moved 10 by 0.04 eV (10%, and 0.14 eV at most).", "host": {"name": "Ti₂AlC", "structure": "layered MAX phase", "space_group": "P6_3/mmc (194)", "r²SCAN lattice constants, Å": [3.055, 3.055, 13.717], "r²SCAN bulk modulus, GPa": 147, "supercell": "128 sites, at least 12.22 Å from their images", "formation energy, eV per atom": {"r²SCAN": -0.83, "PBEsol": -0.77, "RPBE": -0.74, "optB86b-vdW": -0.77}, "r²SCAN mean Bader charges, e": {"Ti": 1.45, "Al": -0.82, "C": -2.07}}, "values": {"migration barrier, eV": {"r²SCAN": 0.86, "PBEsol": 0.79, "RPBE": 0.75, "optB86b-vdW": 0.72}, "vacancy's formation energy, eV": {"against pure Al": {"r²SCAN": 3.05, "PBEsol": 3.01, "RPBE": 2.76, "optB86b-vdW": 3.0}}, "activation energy with equilibrium vacancies, eV": {"against pure Al": {"r²SCAN": 3.7, "PBEsol": 3.61, "RPBE": 3.32, "optB86b-vdW": 3.53}}, "binding energy of the lowest pair, eV": {"r²SCAN": 0.21, "PBEsol": 0.2, "RPBE": 0.19, "optB86b-vdW": 0.18}, "activation energy at a fixed concentration of vacancies, eV": {"r²SCAN": 0.65, "PBEsol": 0.59, "RPBE": 0.56, "optB86b-vdW": 0.53}, "r²SCAN binding energy of a pair 5.29 Å apart, eV": 0.19, "the path's highest hop that moves the guest": {"in which": "the guest moves 3.8 Å", "its top over the lowest pair, eV": {"r²SCAN": 0.86, "PBEsol": 0.79, "RPBE": 0.75, "optB86b-vdW": 0.72}}, "directions": "That barrier is for travel within the (0 0 1) plane or any equivalent. No way in all three dimensions was established. A vacancy that goes further than 6.1 Å from the guest wasn't tried, and might open more directions at that barrier.", "agreement": "r²SCAN, PBEsol, RPBE and optB86b-vdW put the migration barrier from 0.72 to 0.86 eV, a spread of 16% of r²SCAN's value."}, "rates": {"about": "Each is log₁₀ of a rate in s⁻¹, as ν exp(−E/kT) with that functional's energy. ν is 1.3 THz, the frequency in a sine-shaped well of the limiting hop's r²SCAN height, length and mass. That leaves out the entropy and the number of equivalent hops, which can add two or more decades, and an error of 0.1 eV is 0.75 decades at 400 °C.", "one pair's passages over the highest saddle": {"100 °C": {"r²SCAN": 0.5, "PBEsol": 1.4, "RPBE": 1.9, "optB86b-vdW": 2.4}, "400 °C": {"r²SCAN": 5.7, "PBEsol": 6.2, "RPBE": 6.5, "optB86b-vdW": 6.7}, "800 °C": {"r²SCAN": 8.1, "PBEsol": 8.4, "RPBE": 8.6, "optB86b-vdW": 8.7}}}, "the lowest form, in r²SCAN": {"form": "The guest is on a site of Al, 0.41 Å from its centre. Empty site: Al (3.4 Å from the guest).", "guest's nearest atoms' distances, Å": {"Al": [2.72, 2.75, 3.01, 3.06, 3.34], "Ti": [2.73, 2.73, 2.76, 2.76, 3.04, 3.04]}, "guest's Bader charge, e": -2.66, "guest's Bader volume, Å³": 33.6, "guest's moment, μB": 0.0, "relaxation volume, Å³": -5.5, "atoms around the guest (x y z from it, Å)": "Al -1.19 2.44 0.00; Ti 0.34 1.51 2.24; Ti 0.34 1.51 -2.24; Al -2.74 -0.25 0.00; Ti -1.18 -1.09 2.24; Ti -1.18 -1.09 -2.24; Al 1.84 2.38 0.00; Ti 1.81 -1.04 -2.21; Ti 1.81 -1.04 2.21; Al -1.19 -2.82 0.00; Al 3.33 -0.14 0.00"}, "the highest saddle, in r²SCAN": {"on a hop in which": "the guest moves 3.8 Å", "guest's nearest atoms' distances, Å": {"Al": [2.57, 2.79], "Ti": [2.58, 2.58, 3.01, 3.01, 3.02, 3.02]}, "guest's Bader charge, e": -2.48, "guest's Bader volume, Å³": 37.3, "guest's moment, μB": 0.05, "relaxation volume, Å³": -5.2, "atoms around the guest (x y z from it, Å)": "Al -2.22 -1.28 0.00; Ti 1.05 0.61 -2.28; Ti 1.05 0.61 2.28; Al 2.42 1.40 0.00; Ti -0.49 -1.99 -2.20; Ti -0.49 -1.99 2.20; Ti -1.98 0.58 -2.20; Ti -1.98 0.58 2.21; C -0.49 -0.27 -3.45; C -0.49 -0.27 3.45"}, "path": {"about": "Energies here are r²SCAN's with the quicker settings, over form A, which is the lowest with the final ones. These hops can be repeated without end, and each round advances the guest by 2.65 Å along [1 -1 0] on average.", "forms": {"A": {"energy, eV": 0.0, "form": "The guest is on a site of Al, 0.41 Å from its centre. Empty site: Al (3.4 Å from the guest)."}}, "hops": [{"from": "A", "to": "A", "in which": "the guest moves 3.8 Å", "top, eV": 0.87}, {"from": "A", "to": "A", "in which": "an atom of Al moves 3.15 Å", "top, eV": 0.73}, {"from": "A", "to": "A", "in which": "an atom of Al moves 3.07 Å", "top, eV": 0.41}]}, "run_times": ["r²SCAN relaxation of the perfect supercell, in our DFT code (128 atoms): 74 s on 16 vCPUs (AMD EPYC).", "r²SCAN single points at the full cutoff, on the fine mesh with a search for lower electronic states, and on the coarse mesh, in our DFT code, 2 runs (127 to 128 atoms): 404 to 512 s each on 32 vCPUs (AMD EPYC).", "single points in PBEsol, RPBE, optB86b-vdW, in our DFT code, 2 runs (127 to 128 atoms): 131 to 210 s each on 8 vCPUs (AMD EPYC, Intel Xeon).", "relaxations of a reference crystal or molecule in each functional, in our DFT code, 10 runs (1 to 8 atoms): 5 to 40 s each on 8 vCPUs (AMD EPYC).", "a search for forms and paths with the learned potential PET-OMat-S 1.0, which only proposes structures (127 atoms): 744 s on 8 vCPUs (AMD EPYC).", "a stretch of the search for the lowest path, which is many r²SCAN relaxations and elastic bands, in our DFT code (127 atoms): 620 s on one H100.", "r²SCAN single points at the full cutoff, on the fine mesh with a search for lower electronic states, and on the coarse mesh, in our DFT code, 5 runs (127 to 128 atoms): 34 to 84 s each on one H100.", "single points in PBEsol, RPBE, optB86b-vdW, in our DFT code, 2 runs (127 to 128 atoms): 19 to 108 s each on one H100.", "a search for single sites' forms with the learned potential PET-OMat-S 1.0, which only proposes structures, 2 runs (127 to 128 atoms): 95 to 171 s each on 4 vCPUs (AMD EPYC, Intel Xeon).", "r²SCAN relaxations of one site, in our DFT code, 2 runs (127 to 128 atoms): 98 to 660 s each on 8 vCPUs (AMD EPYC, AMD EPYC 9755)."]}